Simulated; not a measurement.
{"formula": "RbGaI2", "space_group": "R-3m", "property": "spin–orbit splittings at the band edges", "method": {"name": "r²SCAN with spin–orbit coupling", "program": "dft", "known_error": "In our tests on 11 semiconductors with no atom heavier than tellurium, r²SCAN's split-off energies were typically 5% under the measured ones (in Carrier and Wei, arXiv:cond-mat/0403409), while its gaps are usually too narrow, and its spin splittings have had only one test against measurement (Sakano et al., arXiv:1205.3005)."}, "notes": ["The bands, and so the gap, were made self-consistent with spin–orbit coupling, with no atom moved.", "The crystal has an inversion, which with time reversal keeps every level twofold, so no band's spins are split.", "Coordinates of k are in the reciprocal axes of the conventional cell.", "The remaining notes are on the crystal's structure and ground state.", "The gap of a halide in r²SCAN+rVV10 is typically 25 to 35% too narrow, by our tests."], "values": {"r²SCAN_gap_without_the_coupling_eV": 3.0, "r²SCAN_gap_with_the_coupling_eV": 2.95, "valence_top_at": "near k = (0.31, 0.31, 1.5)", "conduction_bottom_at": "zone-boundary point k = (0, 0, 1.5)", "valence_spin_splitting_meV": 0, "valence_spin_splitting_coefficient_α_eV_Å": 0, "conduction_spin_splitting_meV": 0, "conduction_spin_splitting_coefficient_α_eV_Å": 0}, "structure": {"cell": {"a": 4.868, "c": 24.285}, "sites": [["Rb", "3a", 0, 0, 0], ["Ga", "3b", 0, 0, 0.5], ["I", "6c", 0, 0, 0.2404]], "relaxed_in": "r²SCAN+rVV10", "starting_structure": "a calculated one from the Alexandria database"}, "ground_state": {"method": "r²SCAN+rVV10", "program": "dft", "energy_above_hull_meV_per_atom": 130, "magnetic_order": "none"}, "notes_on_the_results": {"notes": ["Without the coupling, neither edge is a threefold level that lies clear of the other bands, so no split-off energy is given."]}, "run_times": {"this_property": ["r²SCAN single point, 2 runs (4 atoms): 4 s (64 k-points) and 7 s (256 k-points) on 4 vCPUs (Intel Xeon).", "r²SCAN single point with band energies, 3 runs (4 atoms, 64 k-points): from 5 s (bands at 29 k-points) to 8 s (bands at 49 k-points) on 4 vCPUs (Intel Xeon), summing to 18 s.", "r²SCAN+SOC single point with band energies (4 atoms, 64 k-points, with a search for the band edges over many further k-points): 10 s on 16 vCPUs (Intel Xeon).", "Together these used 4.6 vCPU-minutes."]}}